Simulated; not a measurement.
{"formula": "SrNi2Sn2", "space_group": "C2/m", "property": "electric field gradients and quadrupole couplings", "method": {"name": "r²SCAN", "program": "our DFT code", "known_error": "In our tests on 74 crystals, 83 quadrupole couplings of various elements lay typically 10% from the measured ones, and within 25% four times in five, though small ones can be far off."}, "notes": ["The gradients are for atoms at rest. Vzz is the tensor's principal value of largest size. A coupling is the size of eQVzz/h, for the isotope's tabulated quadrupole moment Q (Stone, IAEA, INDC(NDS)-0833, 2021).", "Spin–orbit coupling is left out, which can move the gradients at and beside Sn. In our tests it moved some heavy elements' by next to nothing, and Bi's in Bi₂Se₃ by over half.", "The gradient at Ni is less sure than the known error says. In our repeats of gradients over 0.3 × 10²¹ V/m² that passed our other checks, our DFT code's and VASP's sizes differed by over a quarter at 17 of 48 sites of Ni and 12 of 44 of Ir, against 4% of all others."], "caution": "Some of these results are doubtful; see the notes after them.", "values": {"sites": {"Sr": {"Vzz_1e21_V_per_m2": -5.43, "asymmetry": 0.14, "isotope": "87Sr", "quadrupole_coupling_size_MHz": 40.0, "highest_NQR_line_MHz": 6.66}, "Ni": {"Vzz_1e21_V_per_m2": 1.73, "asymmetry": 0.72, "Vzz_axis": "at 36° to its shortest bond (to Sn)", "isotope": "61Ni", "quadrupole_coupling_size_MHz": 6.79, "highest_NQR_line_MHz": 3.68}, "Sn": {"Vzz_1e21_V_per_m2": 18.2, "asymmetry": 0.04}}}, "structure": {"cell": {"a": 6.282, "b": 6.499, "c": 5.909, "beta": 116.96}, "sites": [["Sr", "2a", 0, 0, 0], ["Ni", "4h", 0, 0.2002, 0.5], ["Sn", "4i", 0.3825, 0, 0.7015]], "relaxed_in": "r²SCAN", "starting_structure": "a calculated one from the Alexandria database"}, "ground_state": {"method": "r²SCAN", "program": "our DFT code", "energy_above_hull_meV_per_atom": 20, "magnetic_order": "none"}, "notes_on_the_results": {"notes": ["By Löwdin's projections, Ni's d orbitals hold 8.95 electrons, and dxy + dx²−y² − (dxz + dyz)/2 − dz² is +0.02, with z along the axis of Vzz. These counts move charge from anions to cations, so they compare only between sites with like neighbours, and to about 0.03 electron. A positive imbalance makes Vzz more positive, but uneven p orbitals, which aren't counted, often outweigh it.", "At Sr and Sn, a coarser mesh of k-points may change the gradient by up to a quarter, or by 0.04 × 10²¹ V/m² where it is small."]}, "run_times": {"this_property": ["Our DFT code, r²SCAN single point with electric field gradients, 2 runs (5 atoms): 15 s (1,800 k-points) and 26 s (4,212 k-points) on 16 vCPUs (AMD EPYC).", "Our DFT code, r²SCAN single point (5 atoms, 896 k-points): 40 s on 4 vCPUs (AMD EPYC).", "Together these used 14 vCPU-minutes."]}}